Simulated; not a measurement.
{"formula": "Cs3SbS4·H2O", "space_group": "P2_1/c", "property": "relaxed structure and formation energy", "method": {"name": "r²SCAN+rVV10", "program": "dft"}, "notes": ["A learned potential took the relaxation's first steps, and DFT finished it. No distortion of lower symmetry was looked for, except any that an order of spins or orbitals brings, so the crystal may be unstable against one.", "The values with spin–orbit coupling rest on a further run, with no atom moved. All the others leave it out.", "The hull is built from a list of measured and predicted phases of these elements, in the same method. Most of those were relaxed by a learned potential and then loosely by DFT, which in a few left the potential's cell as it was.", "A label such as Cs1 counts that element's sites, in the structure's order.", "Our list of phases has no other structure of this formula, so none was compared.", "The gap in r²SCAN+rVV10 is typically 20 to 30% too narrow, by our tests."], "structure": {"cell": {"a": 9.788, "b": 9.858, "c": 15.957, "beta": 126.96}, "sites": [["Cs", "4e", 0.0763, 0.0845, 0.4259], ["Cs", "4e", 0.2161, 0.5726, 0.4586], ["Cs", "4e", 0.3987, 0.6344, 0.7952], ["Sb", "4e", 0.2503, 0.2095, 0.7767], ["O", "4e", 0.2701, 0.6533, 0.0963], ["H", "4e", 0.3128, 0.5993, 0.1596], ["H", "4e", 0.366, 0.6564, 0.0916], ["S", "4e", 0.0139, 0.6744, 0.7555], ["S", "4e", 0.2159, 0.1785, 0.1363], ["S", "4e", 0.3776, -0.0031, 0.8023], ["S", "4e", 0.4329, 0.1672, 0.4324]], "relaxed_in": "r²SCAN+rVV10", "before_relaxation": {"source": "a calculated one from the Materials Project", "space_group": "P2_1/c", "cell": {"a": 10.027, "b": 10.206, "c": 16.327, "beta": 126.23}, "sites": [["Cs", "4e", 0.0765, 0.0836, 0.4205], ["Cs", "4e", 0.216, 0.5784, 0.4532], ["Cs", "4e", 0.3987, 0.6311, 0.7965], ["Sb", "4e", 0.2522, 0.2081, 0.7745], ["O", "4e", 0.2738, 0.649, 0.0959], ["H", "4e", 0.3145, 0.5976, 0.1582], ["H", "4e", 0.3707, 0.6557, 0.0934], ["S", "4e", 0.0037, 0.6731, 0.7516], ["S", "4e", 0.2161, 0.1831, 0.1359], ["S", "4e", 0.38, 0.0016, 0.8002], ["S", "4e", 0.4285, 0.1695, 0.4258]]}}, "values": {"formation_energy_eV_per_atom": -1.12, "energy_above_hull_meV_per_atom": 0, "cohesive_energy_eV_per_atom": 3.39, "band_gap_eV": 2.7, "gap_is_direct": false, "least_direct_gap_eV": 2.73, "density_g_per_cm3": 3.6, "volume_Å3_per_atom": 27.96, "magnetic_order": "none", "formation_energy_with_spin_orbit_eV_per_atom": -1.119, "band_gap_with_spin_orbit_eV": 2.71, "least_direct_gap_with_spin_orbit_eV": 2.73, "dimensions_of_bonding": 3, "is_polar": false, "nearest_neighbours_Å": {"O–H": 0.99, "H–S": 2.18, "Sb–S": 2.33, "Cs–O": 3.21}, "neighbours": {"Cs1": "2 O at 3.21 and 3.26 Å and 5 S at 3.43 to 3.77 Å", "Cs2": "1 O at 3.32 Å and 7 S at 3.56 to 3.77 Å", "Cs3": "2 O at 3.35 and 3.85 Å and 7 S at 3.45 to 3.72 Å", "Sb": "4 S (1 at 2.33, 2 at 2.34 and 1 at 2.35 Å) [SbS₄ tetrahedron]", "O": "2 H at 0.99 Å (105° apart) and 5 Cs (4 at 3.21 to 3.35 and 1 at 3.85 Å)", "H1 and H2": "1 O at 0.99 Å, facing 1 S at 2.18 to 2.22 Å (O–H···S 170 to 175°)", "S1 and S2": "1 Sb at 2.33 to 2.34 Å and 5 Cs at 3.43 to 3.76 Å", "S3": "1 H at 2.18 Å (bonded to another atom), 1 Sb at 2.34 Å and 5 Cs at 3.56 to 3.77 Å", "S4": "1 H at 2.22 Å (bonded to another atom), 1 Sb at 2.35 Å and 4 Cs at 3.52 to 3.77 Å"}, "shortest_distances_of_other_pairs_Å": {"Cs–Cs": 3.85}, "lowest_mixture_of_other_formulas": [{"formula": "Cs3SbS4", "space_group": "Pnma", "share_of_atoms": 0.727, "formation_energy_eV_per_atom": -1.135, "structure_is_from": "the Materials Project"}, {"formula": "H2O", "space_group": "R-3", "share_of_atoms": 0.273, "formation_energy_eV_per_atom": -1.067, "structure_is_from": "the Materials Project"}], "energy_above_that_mixture_meV_per_atom": -4}, "notes_on_the_results": {"notes": ["The formation energy is relative to bcc Cs, rhombohedral Sb, O₂ molecules, H₂ molecules and orthorhombic S₈.", "The relaxed crystal is itself among the listed phases, one from the Materials Project, and the Materials Project or the COD lists a sample in its space group.", "No moments survive from a start with parallel spins.", "The band gap is indirect, from the zone-boundary point k = (0.5, 0, 0) to Γ. The least direct gap lies at Γ. Here k is in the reciprocal axes of the conventional cell."], "on_the_method": {"known_error": "On compounds with a large volume per atom in our tests, it missed measured formation enthalpies by 0.06 eV per atom and volumes by 1.7% on average. Its competing phases and elements may have used any of our builds. Put on one zero, their energies agreed within 0.13 meV per atom in nine of ten, but about one magnetic run in fifty ended in another state."}}, "run_times": {"relaxation_and_ground_state": ["The learned potential PET-MAD, first guess at the structure, which DFT may not use (44 atoms): 18 s on 4 vCPUs (AMD EPYC).", "r²SCAN+rVV10 single point, 3 runs (44 atoms): from 9 s (8 k-points) to 24 s (36 k-points) on 16 vCPUs (AMD EPYC), summing to 51 s.", "r²SCAN+rVV10 relaxation (44 atoms, 8 k-points, 7 steps): 36 s on 16 vCPUs (AMD EPYC).", "r²SCAN+rVV10 single point with band energies, 2 runs (44 atoms, 8 k-points): 24 s (bands at 35 k-points) and 49 s (bands at 57 k-points) on 16 vCPUs (AMD EPYC).", "r²SCAN+rVV10+SOC single point with band energies (44 atoms, 8 k-points, bands at 13 k-points): 42 s on 16 vCPUs (AMD EPYC).", "Together these used 55 vCPU-minutes."]}}